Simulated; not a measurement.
{"formula": "Zr2TiNi3PdAs4", "space_group": "Pm", "property": "orbital make-up of the electronic states", "method": {"name": "r²SCAN, with Löwdin's projections of the states", "program": "our DFT code", "known_error": "In our tests on 61 crystals, our DFT code and VASP agreed within 0.05 eV on a centre and 1 point on a share nine times in ten, but another choice of orbitals often changes a share by 10 to 60% of itself, and typically moves a centre by 0.1 eV, or by 0.3 for an early metal's d and 0.7 for a metal's p."}, "notes": ["Our DFT code projects the states on free atoms' orbitals, made orthogonal by Löwdin's method, and our own script averages over energy, so counts and shares are approximate.", "A shell's centre is the mean energy of the middle 80% of its filled states, over all its element's atoms, and its marks are the means around their 10% and 90% points. Its count includes its share of the bonds, so a formally empty shell has one too.", "Energies are from the Fermi level, and states are counted down to −12 eV, or −17 for Zr 4d, Ti 3d, As 4s and As 4p. A shell may have gaps between its marks, so its centre is a mean and needn't be a level. Weight in a distant band can pull a mark far out, and the centre too.", "Densities of states are of both spins, and are converged to about 5%, except beside narrow peaks and in dips. Those at the Fermi level are averaged over about 0.1 eV, so beside a steep edge they take in its tail.", "The rest of the states lies in shells that aren't named, such as most elements' outer s, or in no orbital, as between the atoms. Most metals' empty p shells aren't projected on, so their neighbours' counts and shares take in part of that weight."], "values": {"filled_shells": {"Zr 4d": {"electrons_per_atom": 3.1, "centre_eV": -3.11, "lower_mark_eV": null, "upper_mark_eV": -0.8}, "Ti 3d": {"electrons_per_atom": 2.9, "centre_eV": -2.34, "lower_mark_eV": -6.1, "upper_mark_eV": -0.6}, "Ni 3d": {"electrons_per_atom": 8.9, "centre_eV": -2.27, "lower_mark_eV": -4.1, "upper_mark_eV": -1.0}, "Pd 4d": {"electrons_per_atom": 9.2, "centre_eV": -3.82, "lower_mark_eV": -5.6, "upper_mark_eV": -1.8}, "As 4s": {"electrons_per_atom": 1.6, "centre_eV": -12.24, "lower_mark_eV": -13.0, "upper_mark_eV": -8.7}, "As 4p": {"electrons_per_atom": 3.8, "centre_eV": -4.38, "lower_mark_eV": -6.4, "upper_mark_eV": -1.4}}, "states_at_the_fermi_level_per_eV_per_atom": 0.2, "mean_states_per_eV_per_atom_in_ranges_from_the_fermi_level": {"−1.5 to 0 eV": 0.62, "−0.3 to 0 eV": 0.16, "0 to 0.3 eV": 0.55, "0 to 1.5 eV": 0.63}, "shares_at_the_fermi_level_percent": {"Ni 3d": 28, "Ti 3d": 26, "Zr 4d": 24, "As 4p": 13, "Pd 4d": 4, "As 4s": 1, "the rest": 4}, "states_at_the_fermi_level_per_eV_per_atom_of_its_element": {"Zr 4d": 0.26, "Ti 3d": 0.56, "Ni 3d": 0.2, "Pd 4d": 0.085, "As 4s": 0.006, "As 4p": 0.071}}, "structure": {"cell": {"a": 6.494, "b": 3.799, "c": 7.264, "beta": 90.18}, "sites": [["Zr", "1a", 0, 0, 0], ["Zr", "1b", 0.4565, 0.5, 0.5061], ["Ti", "1a", 0.5155, 0, 0.1244], ["Ni", "1a", 0.604, 0, 0.7612], ["Ni", "1b", 0.3575, 0.5, 0.8763], ["Ni", "1b", 0.819, 0.5, 0.2537], ["Pd", "1a", 0.1219, 0, 0.3826], ["As", "1a", 0.2315, 0, 0.7088], ["As", "1a", 0.7389, 0, 0.4367], ["As", "1b", 0.2361, 0.5, 0.1791], ["As", "1b", 0.7193, 0.5, 0.9257]], "relaxed_in": "r²SCAN", "starting_structure": "a calculated one from the Open Quantum Materials Database"}, "ground_state": {"method": "r²SCAN", "program": "our DFT code", "energy_above_hull_meV_per_atom": 39, "magnetic_order": "none"}, "notes_on_the_results": {"notes": ["Part of Zr 4d lies far down, among the s bands, which pull its lower mark down to −8.0 eV, so that isn't given as a value.", "Within 1.5 eV of the Fermi level the density of states, per eV and atom and averaged over about 0.1 eV, is highest (1.12) at −0.75 eV. Within 1.5 eV of the Fermi level it is lowest (0.16) at −0.10 eV."]}, "run_times": {"this_property": ["Our DFT code, r²SCAN single point with density of states (11 atoms, 270 k-points, 1,530-point k-mesh for the density of states): 60 s on 16 vCPUs (AMD EPYC)."]}}